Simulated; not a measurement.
{"formula": "Pb2BiFeO6", "space_group": "C2/m", "property": "orbital make-up of the electronic states", "method": {"name": "r²SCAN+U (U = 2.5 eV on Fe), with Löwdin's projections of the states", "program": "our DFT code", "known_error": "In our tests on eleven compounds of Cr to Ni, VASP's U, which acts on other orbitals than our DFT code's, gave the d states 1 to 9 points more of the valence edge, in one made the lowest empty state another band's, and moved the d states' centre up by up to 0.4 eV and the anion's p down by up to 0.6 in the five where those were compared, while another choice of orbitals often changes a share by 10 to 60% of itself."}, "notes": ["Our DFT code projects the states on free atoms' orbitals, made orthogonal by Löwdin's method, and our own script averages over energy, so counts and shares are approximate.", "A shell's centre is the mean energy of the middle 80% of its filled states, over all its element's atoms, and its marks are the means around their 10% and 90% points. Its count includes its share of the bonds, so a formally empty shell has one too.", "What a shell has below the lowest energy that is counted, as in the 2s bands of N, O and F, is left out, so its count can be short.", "Energies are from the valence-band top, and states are counted down to −12 eV, or −17 for Pb 6s and Bi 6s. A shell may have gaps between its marks, so its centre is a mean and needn't be a level. Weight in a distant band can pull a mark far out, and the centre too.", "The U lowers the filled states of the shell that it acts on and raises the empty ones, so these figures depend on its size.", "The shares of the highest filled and the lowest empty state are means over any states that are degenerate with them. Those within 0.3 eV can differ, since a flatter band nearby can outweigh that state.", "The rest of the states lies in shells that aren't named, such as most elements' outer s, or in no orbital, as between the atoms. Most metals' empty p shells aren't projected on, so their neighbours' counts and shares take in part of that weight.", "These states are calculated without spin–orbit coupling, which would split Bi 6p and Pb 6p.", "The remaining notes are on the crystal's structure and ground state.", "In our tests on oxides, the gap in r²SCAN with a U missed measured ones by 0.5 eV on average, and was about as often too wide as too narrow.", "r²SCAN+U can choose the wrong magnetic order, or give one to a crystal that really has none."], "values": {"filled_shells": {"Pb 6s": {"electrons_per_atom": 1.9, "centre_eV": -5.57, "lower_mark_eV": -7.4, "upper_mark_eV": -0.4}, "Pb 6p": {"electrons_per_atom": 0.9, "centre_eV": -3.01, "lower_mark_eV": -4.9, "upper_mark_eV": -1.5}, "Bi 6s": {"electrons_per_atom": 1.0, "centre_eV": -9.43, "lower_mark_eV": -9.8, "upper_mark_eV": -5.6}, "Bi 6p": {"electrons_per_atom": 1.1, "centre_eV": -4.83, "lower_mark_eV": -6.9, "upper_mark_eV": -2.3}, "Fe 3d": {"electrons_per_atom": 5.6, "centre_eV": -5.86, "lower_mark_eV": -7.2, "upper_mark_eV": -2.0}, "O 2p": {"electrons_per_atom": 5.0, "centre_eV": -2.44, "lower_mark_eV": -5.8, "upper_mark_eV": -0.7}}, "shares_within_0.3_eV_of_the_valence_band_top_percent": {"O 2p": 75, "Pb 6s": 18, "Fe 3d": 3, "Pb 6p": 1, "the rest": 2}, "shares_within_0.3_eV_of_the_conduction_band_bottom_percent": {"O 2p": 44, "Bi 6s": 23, "Fe 3d": 22, "Pb 6p": 1, "Pb 6s": 1, "the rest": 8}, "shares_of_the_highest_filled_state_percent": {"O 2p": 77, "Pb 6s": 18, "Fe 3d": 2, "Pb 6p": 1, "the rest": 1}, "shares_of_the_lowest_empty_state_percent": {"O 2p": 39, "Fe 3d": 34, "Bi 6s": 20, "Pb 6p": 1, "the rest": 6}}, "structure": {"cell": {"a": 9.884, "b": 5.762, "c": 5.838, "beta": 125.58}, "sites": [["Pb", "4i", 0.248, 0, 0.7291], ["Bi", "2a", 0, 0, 0], ["Fe", "2d", 0, 0.5, 0.5], ["O", "4i", 0.2571, 0, 0.1906], ["O", "8j", 0.0436, 0.2543, 0.2998]], "relaxed_in": "r²SCAN+U (U = 2.5 eV on Fe)", "starting_structure": "a calculated one from the Alexandria database"}, "ground_state": {"method": "r²SCAN+U", "program": "our DFT code", "energy_above_hull_meV_per_atom": 90, "magnetic_order": "antiferromagnetic"}, "notes_on_the_results": {"notes": ["The remaining notes are on the crystal's structure and ground state.", "The crystal's relaxation began in space group P2_1/c with 20 atoms in the primitive cell, and ended within 0.03 Å of the higher symmetry of space group C2/m."]}, "run_times": {"this_property": ["Our DFT code, r²SCAN+U single point with density of states (20 atoms, 75 k-points, 700-point k-mesh for the density of states, spin-polarised): 3.8 min on 16 vCPUs (Intel Xeon)."]}}